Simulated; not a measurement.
{"formula": "Rb3Sb2Br9", "space_group": "P-3m1", "property": "relaxed structure and ground state", "method": {"name": "LDA", "program": "dft", "in_general": "The crystal is relaxed with density functional theory in a plane-wave PAW code, using LDA, the local density approximation, with spin. DFT starts from a learned potential's guess (PET-MAD or PET-OMat) where that lies near the starting structure, and from the starting structure too where the guess goes far. A few collinear magnetic orders are tried wherever a moment survives, and the relaxation keeps the starting symmetry unless such an order lowers it. All this is at 0 K, for perfectly ordered crystals, without zero-point energy, spin–orbit coupling, a Hubbard U or long-range dispersion forces.", "caveats": ["Its PAW files were made for PBE, and in tests two programs' LDA formation energies typically differed by 0.01 eV per atom, and by 0.02 in oxides."]}, "structure": {"cell": {"a": 7.535, "c": 9.415}, "sites": [["Rb", "1a", 0, 0, 0], ["Rb", "2d", "1/3", "2/3", 0.3396], ["Sb", "2d", "1/3", "2/3", 0.8061], ["Br", "3e", 0.5, 0, 0], ["Br", "6i", 0.1621, 0.8379, 0.6557]], "relaxed_in": "LDA", "starting_structure": "a calculated one from the Materials Project", "before_relaxation": {"space_group": "P-3m1", "cell": {"a": 7.853, "c": 9.705}, "sites": [["Rb", "1a", 0, 0, 0], ["Rb", "2d", "1/3", "2/3", 0.3326], ["Sb", "2d", "1/3", "2/3", 0.8093], ["Br", "3e", 0.5, 0, 0], ["Br", "6i", 0.1687, 0.8313, 0.6597]]}}, "values": {"volume_Å3_per_atom": 33.07, "density_g_per_cm3": 4.37, "formation_energy_eV_per_atom": -1.12, "band_gap_eV": 1.53, "least_direct_gap_eV": 1.57, "magnetic_order": "none"}, "notes_on_the_results": {"notes": ["Relaxed Rb₃Sb₂Br₉: space group P-3m1, 14 atoms in the primitive cell, 33.07 Å³ per atom, 4.37 g/cm³", "Neighbours: Rb1 has 12 Br (6 at 3.77 and 6 at 3.87 Å) [RbBr₁₂ cuboctahedron]. Rb2 has 12 Br (3 at 3.72, 6 at 3.77 and 3 at 3.87 Å) [RbBr₁₂ cuboctahedron]. Sb has 6 Br (3 at 2.65 and 3 at 2.84 Å) [SbBr₆ octahedron, angles 83 to 94°]. Br1 has 2 Sb at 2.84 Å (180° apart) and 4 Rb (2 at 3.77 and 2 at 3.87 Å). Br2 has 1 Sb at 2.65 Å and 4 Rb (1 at 3.72, 2 at 3.77 and 1 at 3.87 Å).", "Formation energy: −1.120 eV per atom, from bcc Rb (space group Im-3m), rhombohedral Sb (space group R-3m) and solid Br₂ (space group Cmce).", "Magnetism: no moments survive from a start with parallel spins.", "Band gap (LDA): 1.53 eV, indirect, from a point near k = (0.13, 0.08, 0) to Γ. At their nearest, the two edges' k-points lie 0.18 Å⁻¹ apart. The least direct gap is 1.57 eV, at Γ. Here k is in the reciprocal axes of the conventional cell."]}, "run_times": {"this_calculation": ["LDA single point, 2 runs (14 atoms): 9 s (18 k-points, spin-polarised) and 16 s (100 k-points) on 4 vCPUs (Intel Xeon).", "LDA relaxation (14 atoms, 18 k-points, 7 steps): 17 s on 4 vCPUs (Intel Xeon).", "LDA single point with band energies, 4 runs (14 atoms, 18 k-points): from 8 s (bands at 6 k-points) to 19 s (bands at 35 k-points) on 4 vCPUs (Intel Xeon), summing to 61 s.", "Together these used 6.9 vCPU-minutes."]}}